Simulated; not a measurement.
{"material": "Ge/Si₀.₉₀₆₂₅Sn₀.₀₉₃₇₅ on Ge(001)", "family": "junctions of silicon, germanium and tin", "design": {"substrate": "Ge", "face": "001", "first": "Ge", "second": "Si0.90625Sn0.09375"}, "junction": "Ge/Si₀.₉₀₆₂₅Sn₀.₀₉₃₇₅ on Ge(001)", "substrate": "Ge", "face": "001", "method": "VASP 6.6.1, with our DFT code for larger cells. Each layer is strained to the substrate's lattice and relaxed in r²SCAN+rVV10. Its band edges are HSE06's, plus the shift that spin–orbit coupling gives the valence edge in r²SCAN. A superlattice of the two, relaxed in r²SCAN, lines them up. An alloy's conduction edge is the centre of its lowest unfolded valley. An alloy's valence edge comes from the centre of its cell's three top levels, split again by the standard three-band formula, with its parents' calculated splitting under this strain and the cell's own strength of spin–orbit coupling. For the second layer, our DFT code then relaxed the small cell and several random ones of 256 atoms in r²SCAN+rVV10, under the same strain, and calculated their levels in HSE06. The random cells' mean edges take the place of the small cell's. They are lined up with that cell by the mean potential at their atoms. The two programs' energies are matched at the small cell's highest filled and lowest empty levels, and our DFT code's unfolded weights are scaled to match VASP's in the small cell. The superlattice, the spin–orbit shift and the structures that are shown are the small cell's. In each random cell, the top levels that the strain leaves within 0.1 eV of the highest are averaged and split again, and a valley's centre leaves out levels over 1 eV above its median.", "check_against_measurements": {"summary": "Against 19 measured junctions on (001), the barrier for holes missed by 0.10 eV on average, which passed narrowly. Most were measured by only one laboratory each, 17 have pure silicon as one side, and only three differ in tin, by up to 10%. The four barriers for electrons all join silicon to alloys with at most 35% germanium, so those in germanium-rich or tin alloys are unchecked, as are junctions of germanium with its tin alloys, the (110) face and the gaps.", "properties": {"barrier for holes": {"bar": "met", "least_change_taken_as_resolved": "0.2 eV"}, "barrier for electrons": {"bar": "missed, with only four measured junctions against the six needed, though those were 0.05 eV off on average", "least_change_taken_as_resolved": "0.2 eV"}}}, "limits": "The atoms are at rest and the interfaces abrupt. Each layer is taken as coherent and uniform, whether or not it could be grown so. This method's gaps are mostly too small, by up to about 0.3 eV in cubic III–V compounds, 0.5 in cubic II–VI ones and 0.9 in ZnO, so it can close a narrow gap that is really open. The random cells' standard errors are only from the scatter between them, and their edges aren't known to have converged with their size. A widely spread valley's centre is only a rough stand-in for a band edge, since real states lie below it. It depends a little on how the two programs' energies are matched, and on how far up its levels are counted. Alloys of very unlike anions can have partly localised states above their valence edge. The check against measurements was made without the larger cells, so it doesn't test that step.", "definition": "A barrier is the step in energy that a carrier meets in passing from the first layer into the second, as the mean of the superlattice's two interfaces. For electrons it is the second layer's conduction edge less the first's, and for holes the first layer's valence edge less the second's.", "barriers_eV": {"HSE06": {"electrons": -0.538, "holes": 0.404}, "HSE06 with spin–orbit coupling": {"electrons": -0.538, "holes": 0.484}}, "alignment_as_calculated": "of type II, with electrons in the second layer and holes in the first, whose edges lie 0.18 eV apart (within the method's error of touching)", "first_layer": {"material": "Ge", "cell": "four atoms", "unstrained_a_by_Vegards_law_A": 5.65, "mean_strain_in_plane_percent": 0.0, "strain_along_growth_axis_percent": 0.0, "mean_tensile_stress_in_plane_GPa": -0.0, "mean_bond_lengths_A": {"Ge–Ge": 2.447}, "band_gap_eV": {"HSE06": 0.812, "HSE06 with spin–orbit coupling": 0.716}, "HSE06_valleys_above_conduction_edge_eV": {"L": [-0.0, -0.0, 0.0, 0.0], "Γ": [0.09], "Δ": [0.24, 0.24, 0.24], "X": [0.44, 0.44, 0.44]}, "r2SCAN_splitting_of_top_two_valence_bands_eV": 0.0, "structure_before_relaxing": {"cell_A": [[3.995, 0.0, 0.0], [0.0, 3.995, 0.0], [0.0, 0.0, 5.65]], "symbols": ["Ge", "Ge", "Ge", "Ge"], "positions_A": [[0.0, 0.0, 0.706], [1.998, 0.0, 2.119], [1.998, 1.998, 3.531], [0.0, 1.998, 4.944]]}, "structure_after_relaxing": {"cell_A": [[3.995, 0.0, 0.0], [0.0, 3.995, 0.0], [0.0, 0.0, 5.65]], "symbols": ["Ge", "Ge", "Ge", "Ge"], "positions_A": [[0.0, 0.0, 0.706], [1.998, 0.0, 2.119], [1.998, 1.998, 3.531], [0.0, 1.998, 4.944]]}}, "second_layer": {"material": "Si0.90625Sn0.09375", "cell": "one special quasirandom structure of 32 atoms, and 4 random cells of 256 for its edges", "unstrained_a_by_Vegards_law_A": 5.535, "mean_strain_in_plane_percent": 2.08, "strain_along_growth_axis_percent": -1.71, "mean_tensile_stress_in_plane_GPa": 3.4, "mean_bond_lengths_A": {"Si–Si": 2.389, "Si–Sn": 2.546, "Sn–Sn": 2.707}, "band_gap_eV": {"HSE06": 0.678, "HSE06 with spin–orbit coupling": 0.662}, "standard_errors_of_the_random_cells_mean_eV": {"valence_edge": 0.007, "conduction_edge": 0.001, "gap": 0.007}, "HSE06_valleys_above_conduction_edge_eV": {"Δ": [0.33, 0.33, 0.0], "X": [0.44, 0.44, 0.16], "L": [0.89, 0.89, 0.89, 0.89], "Γ": [2.02]}, "splitting_of_top_two_valence_bands_from_its_parents_under_this_strain_eV": 0.226, "small_cells_own_highest_level_above_the_valence_edge_eV": 0.004, "structure_before_relaxing": {"cell_A": [[7.99, 0.0, 0.0], [0.0, 7.99, 0.0], [0.0, 0.0, 10.858]], "symbols": ["Si", "Si", "Si", "Si", "Si", "Si", "Si", "Si", "Si", "Si", "Si", "Si", "Si", "Si", "Si", "Si", "Si", "Si", "Si", "Si", "Si", "Si", "Sn", "Si", "Si", "Si", "Si", "Si", "Si", "Sn", "Si", "Sn"], "positions_A": [[0.0, 0.0, 0.679], [1.998, 0.0, 2.036], [1.998, 1.998, 3.393], [0.0, 1.998, 4.75], [0.0, 0.0, 6.108], [1.998, 0.0, 7.465], [1.998, 1.998, 8.822], [0.0, 1.998, 10.179], [0.0, 3.995, 0.679], [1.998, 3.995, 2.036], [1.998, 5.993, 3.393], [0.0, 5.993, 4.75], [0.0, 3.995, 6.108], [1.998, 3.995, 7.465], [1.998, 5.993, 8.822], [0.0, 5.993, 10.179], [3.995, 0.0, 0.679], [5.993, 0.0, 2.036], [5.993, 1.998, 3.393], [3.995, 1.998, 4.75], [3.995, 0.0, 6.108], [5.993, 0.0, 7.465], [5.993, 1.998, 8.822], [3.995, 1.998, 10.179], [3.995, 3.995, 0.679], [5.993, 3.995, 2.036], [5.993, 5.993, 3.393], [3.995, 5.993, 4.75], [3.995, 3.995, 6.108], [5.993, 3.995, 7.465], [5.993, 5.993, 8.822], [3.995, 5.993, 10.179]]}, "structure_after_relaxing": {"cell_A": [[7.99, 0.0, 0.0], [0.0, 7.99, 0.0], [0.0, 0.0, 10.881]], "symbols": ["Si", "Si", "Si", "Si", "Si", "Si", "Si", "Si", "Si", "Si", "Si", "Si", "Si", "Si", "Si", "Si", "Si", "Si", "Si", "Si", "Si", "Si", "Sn", "Si", "Si", "Si", "Si", "Si", "Si", "Sn", "Si", "Sn"], "positions_A": [[0.044, -0.006, 0.734], [1.983, -0.002, 2.097], [1.979, 1.977, 3.401], [0.02, 1.978, 4.728], [0.022, -0.001, 6.062], [1.977, 0.01, 7.453], [1.989, 1.993, 8.848], [0.131, 1.988, 10.323], [0.022, 4.013, 0.709], [1.982, 3.997, 2.095], [1.997, 6.01, 3.376], [0.038, 6.003, 4.704], [0.132, 3.986, 5.971], [1.972, 3.979, 7.447], [1.885, 5.992, 8.74], [0.032, 6.02, 10.222], [3.959, 0.096, 0.83], [6.01, 0.021, 2.073], [6.011, 1.998, 3.428], [3.973, 1.978, 4.735], [3.976, -0.025, 6.092], [6.016, -0.083, 7.354], [5.986, 1.889, 8.948], [3.852, 1.984, 10.332], [3.974, 3.904, 0.803], [6.008, 3.973, 2.068], [5.991, 5.989, 3.398], [3.955, 6.002, 4.709], [3.857, 4.005, 6.003], [6.008, 4.082, 7.36], [6.122, 6.118, 8.836], [3.981, 6.013, 10.218]]}}, "superlattice_before_relaxing": {"cell_A": [[7.99, 0.0, 0.0], [0.0, 7.99, 0.0], [0.0, 0.0, 33.271]], "symbols": ["Ge", "Ge", "Ge", "Ge", "Ge", "Ge", "Ge", "Ge", "Ge", "Ge", "Ge", "Ge", "Ge", "Ge", "Ge", "Ge", "Ge", "Ge", "Ge", "Ge", "Ge", "Ge", "Ge", "Ge", "Ge", "Ge", "Ge", "Ge", "Ge", "Ge", "Ge", "Ge", "Ge", "Ge", "Ge", "Ge", "Ge", "Ge", "Ge", "Ge", "Ge", "Ge", "Ge", "Ge", "Ge", "Ge", "Ge", "Ge", "Si", "Si", "Si", "Si", "Si", "Si", "Si", "Si", "Si", "Si", "Si", "Si", "Si", "Si", "Si", "Si", "Si", "Si", "Si", "Si", "Si", "Si", "Sn", "Si", "Si", "Si", "Si", "Si", "Si", "Sn", "Si", "Sn", "Si", "Si", "Si", "Si", "Si", "Si", "Si", "Si", "Si", "Si", "Si", "Si", "Si", "Si", "Si", "Si"], "positions_A": [[7.99, 7.99, 0.706], [1.998, 7.99, 2.119], [1.998, 1.998, 3.531], [7.99, 1.998, 4.944], [7.99, 7.99, 6.356], [1.998, 7.99, 7.769], [1.998, 1.998, 9.181], [7.99, 1.998, 10.594], [7.99, 7.99, 12.006], [1.998, 7.99, 13.419], [1.998, 1.998, 14.831], [7.99, 1.998, 16.244], [7.99, 3.995, 0.706], [1.998, 3.995, 2.119], [1.998, 5.993, 3.531], [7.99, 5.993, 4.944], [7.99, 3.995, 6.356], [1.998, 3.995, 7.769], [1.998, 5.993, 9.181], [7.99, 5.993, 10.594], [7.99, 3.995, 12.006], [1.998, 3.995, 13.419], [1.998, 5.993, 14.831], [7.99, 5.993, 16.244], [3.995, 7.99, 0.706], [5.993, 7.99, 2.119], [5.993, 1.998, 3.531], [3.995, 1.998, 4.944], [3.995, 7.99, 6.356], [5.993, 7.99, 7.769], [5.993, 1.998, 9.181], [3.995, 1.998, 10.594], [3.995, 7.99, 12.006], [5.993, 7.99, 13.419], [5.993, 1.998, 14.831], [3.995, 1.998, 16.244], [3.995, 3.995, 0.706], [5.993, 3.995, 2.119], [5.993, 5.993, 3.531], [3.995, 5.993, 4.944], [3.995, 3.995, 6.356], [5.993, 3.995, 7.769], [5.993, 5.993, 9.181], [3.995, 5.993, 10.594], [3.995, 3.995, 12.006], [5.993, 3.995, 13.419], [5.993, 5.993, 14.831], [3.995, 5.993, 16.244], [0.044, 7.984, 17.684], [1.983, 7.989, 19.047], [1.979, 1.977, 20.351], [0.02, 1.978, 21.678], [0.022, 7.989, 23.012], [1.977, 0.01, 24.403], [1.989, 1.993, 25.798], [0.131, 1.988, 27.273], [0.022, 4.013, 17.659], [1.982, 3.997, 19.045], [1.997, 6.01, 20.326], [0.038, 6.003, 21.654], [0.132, 3.986, 22.921], [1.972, 3.979, 24.397], [1.885, 5.992, 25.69], [0.032, 6.02, 27.172], [3.959, 0.096, 17.78], [6.01, 0.021, 19.023], [6.011, 1.998, 20.378], [3.973, 1.978, 21.685], [3.976, 7.965, 23.042], [6.016, 7.907, 24.304], [5.986, 1.889, 25.898], [3.852, 1.984, 27.282], [3.974, 3.904, 17.753], [6.008, 3.973, 19.018], [5.991, 5.989, 20.348], [3.955, 6.002, 21.659], [3.857, 4.005, 22.953], [6.008, 4.082, 24.31], [6.122, 6.118, 25.786], [3.981, 6.013, 27.168], [0.044, 7.984, 28.565], [1.983, 7.989, 29.928], [1.979, 1.977, 31.232], [0.02, 1.978, 32.559], [0.022, 4.013, 28.54], [1.982, 3.997, 29.926], [1.997, 6.01, 31.207], [0.038, 6.003, 32.535], [3.959, 0.096, 28.661], [6.01, 0.021, 29.904], [6.011, 1.998, 31.259], [3.973, 1.978, 32.566], [3.974, 3.904, 28.634], [6.008, 3.973, 29.899], [5.991, 5.989, 31.229], [3.955, 6.002, 32.54]]}, "superlattice_after_relaxing": {"cell_A": [[7.99, 0.0, 0.0], [0.0, 7.99, 0.0], [0.0, 0.0, 33.271]], "symbols": ["Ge", "Ge", "Ge", "Ge", "Ge", "Ge", "Ge", "Ge", "Ge", "Ge", "Ge", "Ge", "Ge", "Ge", "Ge", "Ge", "Ge", "Ge", "Ge", "Ge", "Ge", "Ge", "Ge", "Ge", "Ge", "Ge", "Ge", "Ge", "Ge", "Ge", "Ge", "Ge", "Ge", "Ge", "Ge", "Ge", "Ge", "Ge", "Ge", "Ge", "Ge", "Ge", "Ge", "Ge", "Ge", "Ge", "Ge", "Ge", "Si", "Si", "Si", "Si", "Si", "Si", "Si", "Si", "Si", "Si", "Si", "Si", "Si", "Si", "Si", "Si", "Si", "Si", "Si", "Si", "Si", "Si", "Sn", "Si", "Si", "Si", "Si", "Si", "Si", "Sn", "Si", "Sn", "Si", "Si", "Si", "Si", "Si", "Si", "Si", "Si", "Si", "Si", "Si", "Si", "Si", "Si", "Si", "Si"], "positions_A": [[7.981, 7.986, 0.659], [2.002, 7.989, 2.07], [1.998, 1.999, 3.493], [7.993, 1.998, 4.923], [7.992, 7.992, 6.349], [1.996, 7.991, 7.775], [1.997, 1.996, 9.198], [7.992, 1.995, 10.623], [7.993, 7.988, 12.047], [1.997, 7.987, 13.477], [1.998, 1.995, 14.901], [7.979, 1.998, 16.32], [7.976, 4.007, 0.669], [2.001, 4.003, 2.073], [2.003, 5.996, 3.501], [7.992, 5.995, 4.923], [7.991, 3.996, 6.347], [1.996, 3.995, 7.775], [1.997, 5.993, 9.197], [7.992, 5.992, 10.621], [7.995, 3.993, 12.043], [1.997, 3.992, 13.474], [1.997, 5.987, 14.9], [7.983, 5.984, 16.326], [4.002, 7.997, 0.637], [5.986, 7.993, 2.085], [5.99, 1.998, 3.509], [3.991, 1.998, 4.927], [3.993, 7.993, 6.353], [5.993, 7.991, 7.774], [5.994, 1.997, 9.2], [3.994, 1.995, 10.622], [3.994, 7.987, 12.048], [5.995, 7.986, 13.468], [5.995, 2.0, 14.879], [4.008, 1.998, 16.316], [4.006, 3.997, 0.648], [5.986, 3.999, 2.096], [5.986, 5.998, 3.51], [3.992, 5.995, 4.934], [3.993, 3.995, 6.352], [5.993, 3.994, 7.773], [5.993, 5.992, 9.198], [3.994, 5.992, 10.621], [3.992, 3.994, 12.044], [5.995, 3.993, 13.458], [5.996, 5.983, 14.884], [4.005, 5.984, 16.316], [-0.015, 7.989, 17.682], [2.004, 7.992, 18.949], [2.011, 1.962, 20.3], [0.028, 1.97, 21.623], [0.029, 7.995, 22.988], [1.975, 0.014, 24.393], [1.988, 1.993, 25.791], [0.139, 1.987, 27.272], [-0.006, 3.987, 17.702], [2.004, 3.985, 19.002], [2.0, 6.018, 20.271], [0.053, 6.005, 21.635], [0.141, 3.976, 22.889], [1.969, 3.974, 24.385], [1.883, 5.993, 25.674], [0.037, 6.025, 27.163], [4.012, -0.005, 17.671], [5.988, -0.007, 19.027], [5.982, 1.992, 20.357], [3.969, 1.971, 21.681], [3.971, 7.963, 23.036], [6.02, 7.909, 24.29], [5.985, 1.888, 25.897], [3.844, 1.982, 27.283], [4.003, 3.991, 17.692], [5.988, 3.992, 19.031], [5.99, 5.988, 20.369], [3.941, 6.004, 21.646], [3.85, 4.005, 22.941], [6.013, 4.08, 24.292], [6.125, 6.12, 25.775], [3.976, 6.019, 27.162], [0.057, 7.983, 28.571], [1.976, 7.988, 29.985], [1.967, 2.014, 31.266], [-0.008, 2.008, 32.59], [0.027, 4.019, 28.528], [1.976, 4.008, 29.931], [1.994, 5.986, 31.272], [-0.018, 5.991, 32.554], [3.942, 0.097, 28.676], [6.014, 0.027, 29.884], [6.023, 2.004, 31.235], [4.002, 2.008, 32.537], [3.968, 3.908, 28.63], [6.013, 3.977, 29.876], [5.993, 5.995, 31.194], [4.01, 5.992, 32.548]]}, "run_times": ["r²SCAN+rVV10 relaxation of the 32-atom cell in our DFT code (32 atoms): 14 s on 16 vCPUs (Intel Xeon).", "HSE06 levels of the 32-atom cell in our DFT code (32 atoms): 15 s on 16 vCPUs (Intel Xeon).", "r²SCAN+rVV10 relaxation of a random cell of 256 atoms in our DFT code, 4 runs (256 atoms): 90 to 206 s each on 32 vCPUs (Intel Xeon).", "HSE06 levels of a random cell of 256 atoms in our DFT code, 4 runs (256 atoms): 15 to 16 s each on one H200."]}